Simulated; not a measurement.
{"formula": "Nb", "space_group": "Im-3m", "property": "a calculation that gave no result", "of": {"calculation": "a random alloy's supercell", "settings": {"element": "Nb", "by": "Cr", "share": 0.25}}, "method": {"name": "a random alloy's supercell, for the crystal as relaxed in r²SCAN", "program": "dft"}, "structure": {"cell": {"a": 3.302}, "sites": [["Nb", "2a", 0, 0, 0]], "relaxed_in": "r²SCAN", "starting_structure": "a measured one from the Crystallography Open Database"}, "ground_state": {"method": "r²SCAN", "program": "dft", "energy_above_hull_meV_per_atom": 0, "magnetic_order": "none"}, "notes_on_the_results": {"notes": ["It was stopped before it finished."]}, "run_times": {"this_calculation": ["The learned potential PET-OMat, first guess at the structure, which DFT may not use (1 atom): 13 s on 4 vCPUs (Intel Xeon).", "r²SCAN single point, 16 runs: from 1 s (1 atom, 5,324 k-points, light settings) to 25 s (2 atoms, 2,048 k-points, spin-polarised, light settings) on 4 vCPUs (AMD EPYC), summing to 1.8 min.", "r²SCAN relaxation, 4 runs: from 4 s (1 atom, 20×20×20 k-mesh, 4 steps) to 36 s (2 atoms, 8,788 k-points, spin-polarised, 5 steps) on 4 vCPUs (AMD EPYC), summing to 60 s.", "r²SCAN single point with band energies, 3 runs (2 atoms, 8,788 k-points, spin-polarised): from 4 s (bands at 6 k-points) to 8 s (bands at 819 k-points) on 4 vCPUs (AMD EPYC), summing to 18 s.", "The learned potential PET-OMat, relaxations of the shaken end members, with the choice of their supercell (60 atoms): 21 s on 4 vCPUs (Intel Xeon).", "icet and the learned potential PET-OMat, search for a special quasirandom structure, and its relaxation to start DFT from (60 atoms): 26 s on 4 vCPUs (Intel Xeon).", "r²SCAN relaxation, with its SCF unconverged, 2 runs (60 atoms, 48 k-points, spin-polarised): 2.1 to 2.4 h each on 16 vCPUs.", "r²SCAN relaxation, out of memory (60 atoms, 48 k-points, spin-polarised): 3 s on 32 vCPUs (AMD EPYC).", "Together these used 72 vCPU-hours."]}}